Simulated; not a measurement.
{"formula": "ZrNi4Sn", "space_group": "F-43m", "property": "magnetocrystalline anisotropy and orbital moments", "method": {"name": "r²SCAN with spin–orbit coupling, by second variation with a local stand-in for r²SCAN's exchange–correlation kernel in the spins' response", "program": "dft", "known_error": "We haven't tested its orbital moments against measurements."}, "notes": ["Orbital moments are means over a site's atoms, within atomic spheres, in second variation, and positive where parallel to the atom's spin.", "The finest k-mesh has 512 points, with 57 empty bands and a smearing of 0.1 eV."], "caution": "The crystal's structure or ground state is in some doubt; see the notes after the results.", "values": {"anisotropy_constant_MJ_per_m3": null, "spin_magnetisation_T": 0.1, "orbital_moments_μB": {"spins along a": {"Ni": 0.01}}}, "structure": {"cell": {"a": 6.87}, "sites": [["Zr", "4a", 0, 0, 0], ["Ni", "16e", 0.6252, 0.6252, 0.6252], ["Sn", "4c", 0.25, 0.25, 0.25]], "relaxed_in": "r²SCAN", "starting_structure": "a calculated one from the Materials Project"}, "ground_state": {"method": "r²SCAN", "program": "dft", "energy_above_hull_meV_per_atom": 29, "magnetic_order": "ferromagnetic", "kind_of_order_is_decided_in_this_method": false}, "notes_on_the_results": {"notes": ["Spin–orbit coupling is added to the collinear state by second variation. In r²SCAN the spin moments within atomic spheres are Zr −0.05, Ni 0.22 μB.", "The crystal and its order are cubic, so to second order in the coupling no direction is favoured. The fourth-order constant that is left isn't calculated. In a metal it is usually some hundredths of a MJ/m³, but can be much more where an atom has a large orbital moment.", "The remaining notes are on the crystal's structure and ground state.", "The magnetic order is undecided, since the lowest states are too close to rank with confidence. DFT often gives a metal weak moments that the real one lacks, so this one's may not be real."]}, "run_times": {"this_property": ["r²SCAN single point with force-theorem magnetic anisotropy (6 atoms, 8×8×8 k-mesh, spin-polarised): 25 s on 4 vCPUs (AMD EPYC)."]}}